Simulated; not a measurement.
{"formula": "CaMg2Zn6", "space_group": "Immm", "property": "optical response and colour of a metal", "method": {"name": "r²SCAN", "program": "dft", "known_error": "In our tests on 21 metals, its reflectance near 633 nm missed the measured one by 4 percentage points in the median, but by 19 to 28 in copper, TiN and AuAl₂, and in an earlier test by 38 in VN."}, "notes": ["The spectrum is that of independent particles, without local fields or spin–orbit coupling. The free electrons' damping isn't calculated, but taken as 0.1 eV. The transitions between bands are smeared by 0.1 eV, and their lifetimes, which would smooth peaks and dips, are left out.", "A reflectance is a flat surface's at normal incidence, and the colour is that of its mirror reflection in daylight. They and ε are means over polarisations. The film is free-standing and has that mean ε, and the sunlight is AM1.5G. The sphere is far smaller than the wavelength, and a value for a range is a mean over photon energy.", "The lowest plasmon is taken as the first energy at which ε₁ rises through zero with an ε₂ under 2, or under 5 if that zero is sharp. The strongest peak of energy loss can lie far higher. Over 8 eV ε₁ often grazes zero, so the plasmon can be many eV wide, and another zero could have counted. Its energy hasn't been tested against measurement."], "values": {"unscreened_plasma_energy_of_free_electrons_eV": 5.77, "least_unscreened_plasma_energy_over_polarisations_eV": 5.36, "polarisation_of_plasmon_and_onset": "along a", "lowest_plasmon_eV": 11.5, "interband_onset_eV": null, "reflectance_percent": {"450 nm": 71, "550 nm": 75, "633 nm": 74, "650 nm": 74}, "permittivity_at_633_nm": {"ε1": -19, "ε2": 23}, "interband_ε2": {"0.5 eV": 57, "0.75 eV": 66, "1 eV": 51, "1.25 eV": 44, "1.5 eV": 39, "2 eV": 22, "3 eV": 8.9, "5 eV": 3.1}, "plasmonic_quality_−ε1/ε2_at_633_nm": 0.84, "colour_CIELAB": {"L*": 89, "a*": 0, "b*": 2, "C*": 2}, "sunlight_absorbed_by_an_opaque_piece_percent": 25, "daylight_through_a_10_nm_film_percent": 20, "width_of_hyperbolic_range_eV": 0.0, "absorption_of_a_small_sphere_in_water_um2_per_um3": {"400 to 700 nm": 12, "700 to 1350 nm": 2.8}, "mean_interband_ε2_from_800_to_2500_nm": 51}, "structure": {"cell": {"a": 3.365, "b": 7.5, "c": 13.091}, "sites": [["Ca", "2a", 0, 0, 0], ["Mg", "4j", 0.5, 0, 0.3592], ["Zn", "4h", 0, 0.1691, 0.5], ["Zn", "8l", 0, 0.3178, 0.3228]], "relaxed_in": "r²SCAN", "starting_structure": "a calculated one from the Alexandria database"}, "ground_state": {"method": "r²SCAN", "program": "dft", "energy_above_hull_meV_per_atom": 106, "magnetic_order": "none"}, "notes_on_the_results": {"notes": ["The free electrons' plasma energy is 5.77 eV (6.4 along a, 5.4 along b and 5.5 along c). The plasmon is given for light polarised along a, where the crystal conducts best. With the transitions between bands, the lowest plasmon lies at 11.50 eV, where that polarisation's ε₁ rises through zero and ε₂, with the free electrons' part, is 0.55.", "For light polarised along a, the ε₂ of the transitions between bands is already over 1 at 0.3 eV, the lowest energy that is looked at, so no onset is given. A clear window, in which it stays under 1 just above the plasmon, is looked for only where the plasmon lies under 5 eV.", "At 633 nm, depending on the polarisation, it reflects 73% along a, 73% along b and 76% along c, a contrast of 3 points.", "The absorption of a small sphere of it in water has no strong, clear peak between 0.5 and 5 eV, but rises to 155 μm² per μm³ by 5 eV. The sphere's plasmon needs ε₁ near −3.5 and a small ε₂."]}, "run_times": {"this_property": ["r²SCAN single point with independent-particle optics (9 atoms, 400 k-points, 107 bands, k·p interpolation between the k-points): 1.8 min on 4 vCPUs (Intel Xeon)."]}}